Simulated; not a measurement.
{"formula": "Ni2SnAs", "space_group": "Pmmn", "property": "optical response and colour of a metal", "method": {"name": "r²SCAN", "program": "dft", "known_error": "In our tests on 21 metals, its reflectance near 633 nm missed the measured one by 4 percentage points in the median, but by 19 to 28 in copper, TiN and AuAl₂, and in an earlier test by 38 in VN."}, "notes": ["The spectrum is that of independent particles, without local fields or spin–orbit coupling. The free electrons' damping isn't calculated, but taken as 0.1 eV. The transitions between bands are smeared by 0.1 eV, and their lifetimes, which would smooth peaks and dips, are left out.", "A reflectance is a flat surface's at normal incidence, and the colour is that of its mirror reflection in daylight. They and ε are means over polarisations. The film is free-standing and has that mean ε, and the sunlight is AM1.5G. The sphere is far smaller than the wavelength, and a value for a range is a mean over photon energy. The dip is the lowest clear local minimum from 390 to 750 nm, and its place is only rough.", "The lowest plasmon is taken as the first energy at which ε₁ rises through zero with an ε₂ under 2, or under 5 if that zero is sharp. The strongest peak of energy loss can lie far higher. Over 8 eV ε₁ often grazes zero, so the plasmon can be many eV wide, and another zero could have counted. Its energy hasn't been tested against measurement."], "structure": {"origin_choice": 2, "cell": {"a": 3.749, "b": 5.052, "c": 6.507}, "sites": [["Ni", "4e", 0.25, 0.0033, 0.2199], ["Sn", "2a", 0.25, 0.25, 0.5796], ["As", "2b", 0.25, 0.75, 0.9113]], "relaxed_in": "r²SCAN", "starting_structure": "a guess, made by putting other elements into another crystal's structure, and relaxing or resizing it with learned potentials"}, "values": {"unscreened_plasma_energy_of_free_electrons_eV": 5.75, "least_unscreened_plasma_energy_over_polarisations_eV": 5.11, "polarisation_of_plasmon_and_onset": "along a", "lowest_plasmon_eV": 18.0, "interband_onset_eV": null, "reflectance_percent": {"450 nm": 43, "550 nm": 53, "633 nm": 60, "650 nm": 60}, "permittivity_at_633_nm": {"ε1": -5.3, "ε2": 17}, "dip_in_reflectance": {"wavelength_nm": 440, "reflectance_percent": 43}, "interband_ε2": {"0.5 eV": 61, "0.75 eV": 30, "1 eV": 21, "1.25 eV": 19, "1.5 eV": 19, "2 eV": 16, "3 eV": 12, "5 eV": 8.5}, "plasmonic_quality_−ε1/ε2_at_633_nm": 0.32, "colour_CIELAB": {"L*": 78, "a*": 2, "b*": 11, "C*": 11}, "sunlight_absorbed_by_an_opaque_piece_percent": 37, "daylight_through_a_10_nm_film_percent": 32, "width_of_hyperbolic_range_eV": 0.0, "absorption_of_a_small_sphere_in_water_um2_per_um3": {"400 to 700 nm": 18, "700 to 1350 nm": 5.8}, "mean_interband_ε2_from_800_to_2500_nm": 26}, "ground_state": {"method": "r²SCAN", "program": "dft", "energy_above_hull_meV_per_atom": 0, "magnetic_order": "none"}, "notes_on_the_results": {"notes": ["The free electrons' plasma energy is 5.75 eV (6.5 along a, 5.1 along b and 5.6 along c). The plasmon is given for light polarised along a, where the crystal conducts best. That polarisation's ε₁ first rises through zero at 2.77 eV, but with an ε₂ of 12 that is too damped to count as a plasmon. The lowest zero that is sharp, or has little loss, is the plasmon at 18.00 eV.", "Up to 8 eV, the mean ε₂ of the transitions between bands has a local peak of 15 at 3.7 eV. For light polarised along a, the ε₂ of the transitions between bands is already over 1 at 0.3 eV, the lowest energy that is looked at, so no onset is given. A clear window, in which it stays under 1 just above the plasmon, is looked for only where the plasmon lies under 5 eV.", "At 633 nm, by axis, ε is −8.4 + 16i along a, 4.3 + 19i along b and −12 + 15i along c. Depending on the polarisation, it reflects 62% along a, 50% along b and 68% along c, a contrast of 18 points.", "The absorption of a small sphere of it in water has no strong, clear peak between 0.5 and 5 eV, but rises to 63 μm² per μm³ by 5 eV. The sphere's plasmon needs ε₁ near −3.5 and a small ε₂.", "From 1.30 eV to 2.76 eV, ε₁ is negative for one polarisation and positive for another, and that is the widest of several such stretches. But to count as hyperbolic it has to be larger in size than ε₂ in both, and no such range is 0.05 eV wide. Within that stretch it comes nearest at 1.80 eV, where ε is −10 + 17i along a, 6.4 + 16i along b and −15 + 19i along c."]}, "run_times": {"this_property": ["r²SCAN single point with independent-particle optics (8 atoms, 480 k-points, 58 empty bands, k·p interpolation between the k-points): 48 min on 4 vCPUs (AMD EPYC)."]}}